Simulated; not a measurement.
{"formula": "Ca3EuMn2O8", "space_group": "P4mm", "property": "orbital make-up of the electronic states", "method": {"name": "r²SCAN+U (U = 1.7 eV on Mn), with Löwdin's projections of the states", "program": "our DFT code", "known_error": "In our tests on eleven compounds of Cr to Ni, VASP's U, which acts on other orbitals than our DFT code's, gave the d states 1 to 9 points more of the valence edge, in one made the lowest empty state another band's, and moved the d states' centre up by up to 0.4 eV and the anion's p down by up to 0.6 in the five where those were compared, while another choice of orbitals often changes a share by 10 to 60% of itself."}, "notes": ["Our DFT code projects the states on free atoms' orbitals, made orthogonal by Löwdin's method, and our own script averages over energy, so counts and shares are approximate.", "A shell's centre is the mean energy of the middle 80% of its filled states, over all its element's atoms, and its marks are the means around their 10% and 90% points. Its count includes its share of the bonds, so a formally empty shell has one too.", "What a shell has below the lowest energy that is counted, as in the 2s bands of N, O and F, is left out, so its count can be short.", "Energies are from the Fermi level, and states are counted down to −12 eV. A shell may have gaps between its marks, so its centre is a mean and needn't be a level. Weight in a distant band can pull a mark far out, and the centre too.", "The U lowers the filled states of the shell that it acts on and raises the empty ones, so these figures depend on its size.", "Densities of states are of both spins, and are converged to about 5%, except beside narrow peaks and in dips. Those at the Fermi level are averaged over about 0.1 eV, so beside a steep edge they take in its tail.", "The rest of the states lies in shells that aren't named, such as most elements' outer s, or in no orbital, as between the atoms. Most metals' empty p shells aren't projected on, so their neighbours' counts and shares take in part of that weight.", "The empty d shell of Ca is projected on for the shares, and not for the counts.", "The d shells of Ca and Eu are wide enough to take in part of the neighbours' states, so their weight in the filled states and at the Fermi level can be too high.", "These states are calculated without spin–orbit coupling, which would split Eu 4f.", "The remaining notes are on the crystal's structure and ground state.", "r²SCAN puts Eu's filled 4f levels too high, which narrows the gap of a compound of divalent Eu or closes it, and its volume can be 5% too small. It also binds trivalent Eu too weakly, by about 0.6 eV for each Eu atom beyond its usual error, in our test against measurement.", "r²SCAN+U can choose the wrong magnetic order, or give one to a crystal that really has none."], "caution": "The crystal's structure or ground state is in some doubt; see the notes after the results.", "structure": {"cell": {"a": 3.764, "c": 11.802}, "sites": [["Ca", "1a", 0, 0, 0], ["Ca", "1a", 0, 0, 0.2801], ["Ca", "1b", 0.5, 0.5, 0.49], ["Eu", "1b", 0.5, 0.5, 0.7822], ["Mn", "1a", 0, 0, 0.6322], ["Mn", "1b", 0.5, 0.5, 0.14], ["O", "1a", 0, 0, 0.4723], ["O", "1a", 0, 0, 0.803], ["O", "1b", 0.5, 0.5, 0.301], ["O", "1b", 0.5, 0.5, 0.9739], ["O", "2c", 0.5, 0, 0.1376], ["O", "2c", 0.5, 0, 0.638]], "relaxed_in": "r²SCAN+U (U = 1.7 eV on Mn)", "starting_structure": "a calculated one, made by putting other elements into a structure from the Materials Project or the Crystallography Open Database and relaxing it with the learned potential PET-OMat"}, "values": {"filled_shells": {"Eu 5d": {"electrons_per_atom": 1.1, "centre_eV": -3.96, "lower_mark_eV": -6.2, "upper_mark_eV": -2.3}, "Eu 4f": {"electrons_per_atom": 6.4, "centre_eV": -0.82, "lower_mark_eV": -1.4, "upper_mark_eV": -0.4}, "Mn 3d": {"electrons_per_atom": 4.9, "centre_eV": -4.98, "lower_mark_eV": -6.9, "upper_mark_eV": -1.9}, "O 2p": {"electrons_per_atom": 5.1, "centre_eV": -3.68, "lower_mark_eV": -6.2, "upper_mark_eV": -2.0}}, "states_at_the_fermi_level_per_eV_per_atom": 0.41, "mean_states_per_eV_per_atom_in_ranges_from_the_fermi_level": {"−1.5 to 0 eV": 0.33, "−0.3 to 0 eV": 0.15, "0 to 0.3 eV": 0.2, "0 to 1.5 eV": 0.098}, "shares_at_the_fermi_level_percent": {"Eu 4f": 81, "Mn 3d": 9, "O 2p": 8, "the rest": 2}, "states_at_the_fermi_level_per_eV_per_atom_of_its_element": {"Ca 3d": 0.006, "Eu 5d": 0.018, "Eu 4f": 4.71, "Mn 3d": 0.25, "O 2p": 0.056}}, "ground_state": {"method": "r²SCAN+U", "program": "our DFT code", "energy_above_hull_meV_per_atom": 15, "magnetic_order": "ferrimagnetic", "kind_of_order_is_decided_in_this_method": false}, "notes_on_the_results": {"notes": ["Within 1.5 eV of the Fermi level the density of states, per eV and atom and averaged over about 0.1 eV, is highest (0.98) at −1.05 eV. It stays above half of that from −1.18 to −0.98 eV. Within 1.5 eV of the Fermi level it is lowest (0.004) at −1.45 eV.", "The remaining notes are on the crystal's structure and ground state.", "Its Eu has a moment of about 6 μB, which marks it as trivalent, or nearly so. The real trivalent ion has no moment in its ground state, since its orbital moment, which is left out here, cancels its spin. r²SCAN+U also puts its one empty majority-spin 4f level at or just above the Fermi level, which closes any real gap or makes it far too narrow.", "The magnetic order is undecided, since the lowest states are too close to rank with confidence.", "The electrons with a U may settle in several states, and this is the lowest that a search found in this cell.", "The crystal comes out as a metal with its U, which suits insulators: a U favours moments, and an order of charges or orbitals that would open a gap can be missed."]}, "run_times": {"this_property": ["Our DFT code, r²SCAN+U single point with density of states, 2 runs (14 atoms, 300 k-points, 1,836-point k-mesh for the density of states, spin-polarised): 3.0 to 6.2 min each on 16 vCPUs (Intel Xeon).", "Of these, the runs added for the analysis of the shells (methods run: r²SCAN+U) used 99 vCPU-minutes.", "Of these, the runs added for the analysis of the Fermi level (methods run: r²SCAN+U) used 48 vCPU-minutes.", "A calculation may also rest on runs that weren't added for it."]}}